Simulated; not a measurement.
{"material": "amorphous Ge₄₄In₁₁Se₂₇Te₁₈", "nominal_atomic_percent": {"Ge": 44.0, "In": 11.0, "Se": 27.0, "Te": 18.0}, "how_its_cells_were_made": "A learned potential (a NEP) cooled 6 melts of about 100 atoms (starting temperature 1200 K) at 0.7 K/ps, under 0.3 GPa, and another, PET-MAD, annealed them. VASP, in r²SCAN+rVV10 without spin, then relaxed each glass's atoms and volume at 0 K. The melts were cooled under a load, which was chosen to bring six trial glasses near their measured densities. So fast a quench leaves more disorder than a real glass has, and the composition may really crystallise or unmix.", "cell": "Number 4 of 6. One cell's values scatter about the glass's.", "atoms_in_the_cell": {"Ge": 44, "In": 12, "Se": 27, "Te": 18}, "structure": {"method": "A learned potential's quench, last relaxed in r²SCAN+rVV10 by our DFT code.", "cubic_cell_side_angstrom": 14.061, "positions_angstrom": {"Ge": [[3.31, 6.23, 9.58], [8.9, 9.82, 3.86], [13.43, 9.35, 3.73], [9.64, 2.43, 8.76], [4.98, 0.51, 12.95], [2.42, 8.52, 9.39], [0.78, 2.1, 12.58], [10.72, 10.18, 5.64], [1.31, 13.46, 1.13], [4.01, 11.83, 6.79], [0.35, 12.55, 4.96], [5.05, 4.02, 1.11], [5.45, 4.37, 12.77], [8.23, 3.57, 7.0], [11.98, 13.87, 10.51], [9.18, 5.47, 5.64], [1.98, 5.76, 5.5], [1.92, 11.2, 0.21], [11.9, 12.27, 4.74], [1.86, 0.15, 3.49], [2.68, 0.99, 13.87], [2.85, 3.03, 1.13], [12.15, 1.96, 9.31], [11.39, 7.53, 10.61], [3.97, 10.65, 12.9], [5.11, 6.2, 2.18], [2.23, 3.07, 7.75], [6.97, 9.72, 1.68], [8.49, 4.61, 2.73], [5.08, 11.86, 4.43], [11.48, 7.78, 6.37], [0.27, 10.97, 12.38], [12.9, 13.78, 0.34], [5.83, 7.81, 0.48], [6.35, 11.18, 13.75], [6.97, 6.31, 12.94], [8.92, 5.88, 0.43], [11.91, 4.63, 3.48], [2.64, 9.23, 6.83], [3.33, 4.73, 11.55], [5.74, 6.08, 8.6], [0.34, 9.07, 10.69], [2.1, 2.71, 3.45], [11.17, 5.3, 9.33]], "In": [[7.24, 8.75, 5.77], [12.04, 12.34, 8.29], [2.33, 8.9, 1.53], [8.62, 13.33, 6.69], [6.25, 9.94, 10.22], [12.2, 8.3, 0.16], [9.49, 8.96, 11.94], [11.27, 2.95, 12.74], [5.59, 1.38, 9.46], [2.12, 13.48, 8.8], [5.71, 1.72, 4.35], [10.93, 1.79, 3.69]], "Se": [[6.49, 2.32, 12.08], [6.49, 13.45, 0.38], [4.29, 13.8, 3.1], [13.23, 2.19, 0.59], [6.84, 6.06, 3.81], [6.91, 2.74, 1.88], [2.95, 6.73, 2.95], [4.8, 13.28, 10.99], [3.65, 10.43, 10.42], [9.84, 11.06, 7.75], [9.53, 8.29, 0.51], [13.99, 7.67, 1.89], [8.2, 1.78, 5.31], [12.85, 3.78, 10.72], [0.34, 11.64, 7.3], [5.93, 3.62, 7.82], [11.14, 5.3, 13.88], [12.54, 9.19, 9.2], [0.36, 4.0, 4.45], [7.32, 7.55, 10.87], [3.75, 8.21, 13.3], [4.82, 9.95, 2.98], [11.21, 0.06, 6.23], [3.97, 3.61, 4.63], [7.92, 11.21, 11.83], [13.44, 7.25, 12.03], [1.49, 10.81, 3.82]], "Te": [[1.1, 5.42, 8.38], [10.34, 0.28, 12.51], [10.82, 7.26, 3.76], [11.86, 10.89, 13.19], [4.54, 0.45, 6.84], [8.94, 7.26, 7.64], [8.3, 0.22, 9.36], [14.06, 1.58, 7.56], [11.1, 12.97, 2.35], [2.91, 2.43, 10.33], [1.59, 4.75, 13.56], [7.7, 12.36, 4.13], [0.37, 13.48, 11.42], [9.11, 4.15, 10.69], [6.47, 11.01, 7.65], [11.54, 4.33, 6.15], [4.7, 7.36, 6.4], [0.33, 7.9, 5.83]]}}, "density": {"method": "The volume that VASP's r²SCAN+rVV10 gave after the learned potential's quench.", "known_error": "It was about 4% under the measured density in 32 chalcogenide glasses and films.", "g_per_cm3": 5.38}, "thermal_conductivity": {"method": "Calculated by the harmonic theory of Allen and Feldman, in r²SCAN+rVV10 without spin, by our plane-wave PAW DFT code. That relaxed the cell's atoms again at its volume, to 0.003 eV/Å, and found its force constants by perturbation theory, at 300 eV and Γ. They were interpolated to 4×4×4 wavevectors. The long-ranged forces of the Born charges are left out in this cell, where the filled and empty levels at that k-point, which may be a defect's, lie within 0.5 eV, and the levels there are smeared by 0.05 eV. A mode's diffusivity sums its couplings to the others by the heat flux, and we gave that sum's delta function a Gaussian's standard deviation of 0.38 meV, which is four spacings of the lower half of the modes. The modes have Bose–Einstein statistics, and the structure is frozen at every temperature. Anharmonicity, the long free paths of sound waves, any electrons' heat and a film's interfaces are left out.", "known_error": "It usually reads low, and it failed its check on changes. For about 35 chalcogenide glasses and films at room temperature, it gave a median of about 0.75 of the measured value, and 0.6 to 1.15 for eight in ten. Most bulk selenides read about 0.7, as did Ge₂Sb₂Te₅, the best-measured film, while one laboratory's films and two Te-rich glasses mostly read high. It followed the changes among bulk Ge–Ga–Se glasses, but among like tellurides it did worse than assuming none. Other temperatures are unchecked, and many such glasses soften or crystallise below 600 K.", "at_300_k_w_per_m_k": 0.206, "along_x_y_and_z_at_300_k_w_per_m_k": [0.213, 0.224, 0.18], "by_temperature_w_per_m_k": {"100 K": 0.185, "150 K": 0.197, "200 K": 0.202, "250 K": 0.205, "300 K": 0.206, "400 K": 0.207, "500 K": 0.208, "600 K": 0.208}}, "run_times": ["r²SCAN+rVV10 relaxation, perturbation theory and Allen–Feldman sums in our DFT code (101 atoms): 889 s on 16 vCPUs (AMD EPYC)."]}